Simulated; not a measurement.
{"material": "amorphous Ge₃₁In₁₈S₄₁Te₁₀", "family": "infrared chalcogenide glasses", "design": {"base": "S", "second": "Te", "second_percent": 10, "third": "Ge", "third_percent": 31, "fourth": "In", "fourth_percent": 18}, "nominal_atomic_percent": {"Ge": 31.0, "In": 18.0, "S": 41.0, "Te": 10.0}, "method": "One cell of this glass, which learned potentials quenched from the melt and DFT then relaxed. One cell's values scatter about the glass's. The melts were cooled under a load, which was chosen to bring six trial glasses near their measured densities. So fast a quench leaves more disorder than a real glass has, and the composition may really crystallise or unmix. VASP then calculated the cells in r²SCAN+rVV10 at one k-point, without spin. A cell counts as relaxed if no force is over 0.15 eV/Å. A learned potential proposes how the ions follow a strain or a field, and directions in which it slides are pinned. That can leave one cell's modulus a fifth too high. The moduli are Voigt's averages, an upper bound. Neighbours are counted within 0.4 Å of the sum of their covalent radii but not across four-membered rings, and their means are over the atoms. The mean bond length averages each kind of bond's median. The formation energy is from the elements' crystals and molecules, whose runs had their own cutoff and k-meshes, with no correction. The electrons' responses are plain r²SCAN's. The spectrum is of independent electrons on a finer mesh, with the empty bands raised by HSE06's shift. Tauc's line is fitted where α is 100,000 to 400,000 per cm. The index is at 1550 nm, from that spectrum alone. The index leaves out the defects' absorption, below the Tauc gap or under 0.25 eV in r²SCAN. A nearly gapless cell's index can be a fifth from the others'.", "check_against_measurements": {"summary": "Against measurements on chalcogenide films and glasses, this method's mean error, and its root-mean-square error in a change, were: density 3% low and 4% (32 cases, and 1 with no value); Young's modulus 14% low and 20% (32 cases); index 7% high and 11% (18 cases); dielectric constant κ 4% high and 24% (8 cases, and 2 with no value); Tauc gap 22% low and 29% (27 cases). Over amorphous materials of all sorts, they were 1% high and 2% for 50 bond lengths, and 1% high and 13% for 53 coordination numbers. Between like materials the Tauc gap did no better than predicting no change. There were too few cases to judge dielectric constant κ. No formation energy or thermal conductivity was compared.", "properties": {"density": {"bar": "met", "least_change_taken_as_resolved": "10%"}, "Young's modulus": {"bar": "missed, with an error in a change of 20%, against a bar of 13% and 44% for predicting no change", "least_change_taken_as_resolved": "22%"}, "refractive index": {"bar": "missed, with an error in a change of 11%, against a bar of 3.5% and 22% for predicting no change", "least_change_taken_as_resolved": "13%"}, "mean bond length": {"bar": "missed, with an error in a change of 2.7% among films, against a bar of 2% and 22% for predicting no change", "least_change_taken_as_resolved": "4%"}, "mean coordination number": {"bar": "missed, with an error in a change of 13% (15% among films), against a bar of 10% and 69% for predicting no change", "least_change_taken_as_resolved": "17%"}}, "failed": {"Tauc gap, between like materials": "an error in a change of 29%, against a bar of 9% and 24% for predicting no change"}}, "atoms_in_the_cell": {"Ge": 31, "In": 18, "S": 41, "Te": 10}, "density_g_per_cm3": 4.472, "youngs_modulus_gpa": 33.155, "mean_coordination": 3.18, "mean_bond_length_angstrom": 2.542, "formation_energy_ev_per_atom": -0.263, "static_dielectric_constant": 22.974, "refractive_index": 3.626, "tauc_gap_ev": 0.755, "bulk_modulus_gpa": 28.608, "shear_modulus_gpa": 12.685, "electronic_dielectric_constant": 11.806, "hse06_gap_between_levels_at_gamma_ev": 0.645, "failures": [], "structure_from_the_learned_potential": {"cubic_cell_side_angstrom": 13.68, "positions_angstrom": {"Ge": [[10.268, 8.521, 2.021], [7.992, 7.651, 1.386], [6.033, 0.227, 10.446], [1.075, 9.329, 6.13], [2.868, 10.934, 4.22], [11.996, 9.254, 12.193], [12.819, 2.079, 6.802], [12.443, 4.265, 10.039], [3.879, 9.116, 2.861], [4.183, 7.837, 13.003], [4.968, 1.674, 1.457], [2.302, 7.305, 3.419], [2.788, 4.582, 0.798], [7.809, 3.208, 11.607], [8.068, 4.702, 5.591], [12.879, 3.585, 0.061], [0.949, 0.637, 13.163], [6.352, 9.088, 2.489], [1.333, 2.986, 7.624], [6.807, 5.363, 9.019], [11.754, 13.432, 6.704], [9.532, 6.689, 5.924], [4.592, 9.805, 9.379], [4.249, 3.088, 11.504], [8.907, 13.499, 13.298], [9.794, 12.437, 9.333], [10.956, 12.04, 0.328], [6.287, 11.748, 7.225], [11.27, 7.703, 4.267], [1.528, 7.892, 9.749], [13.303, 9.963, 8.137]], "In": [[3.769, 13.25, 3.188], [6.314, 9.065, 6.788], [9.381, 3.784, 2.322], [5.234, 1.42, 6.904], [4.415, 12.063, 0.223], [2.42, 4.898, 10.768], [3.291, 6.305, 6.83], [9.797, 6.506, 12.068], [0.355, 0.337, 9.581], [13.487, 5.092, 2.09], [1.116, 10.625, 12.354], [9.799, 9.082, 8.796], [5.988, 5.051, 4.075], [0.154, 0.809, 3.145], [7.54, 10.182, 12.281], [11.623, 4.02, 5.517], [8.149, 12.765, 4.131], [2.778, 2.986, 4.063]], "S": [[2.014, 7.144, 12.002], [8.086, 10.621, 9.73], [13.366, 12.943, 11.63], [3.221, 10.055, 6.296], [8.813, 4.878, 10.262], [12.672, 1.458, 0.698], [5.005, 9.755, 11.697], [5.151, 7.163, 5.487], [1.274, 7.013, 5.503], [5.521, 12.658, 5.281], [9.307, 2.978, 4.755], [6.869, 12.706, 12.457], [0.677, 10.236, 4.121], [5.951, 3.148, 10.007], [2.32, 10.068, 9.706], [8.188, 7.482, 7.703], [4.824, 12.169, 8.97], [0.26, 3.452, 3.896], [11.451, 7.668, 0.193], [5.316, 2.565, 3.706], [10.173, 10.678, 12.266], [10.274, 10.732, 2.151], [11.218, 5.845, 7.152], [0.724, 4.909, 8.786], [2.373, 1.694, 9.082], [12.183, 2.126, 9.026], [7.528, 5.513, 2.016], [6.744, 10.798, 1.124], [3.631, 6.814, 9.178], [11.229, 7.799, 10.435], [2.113, 0.716, 4.844], [7.442, 3.723, 7.459], [3.129, 9.413, 0.768], [7.645, 7.582, 12.797], [0.59, 7.368, 2.041], [3.186, 3.824, 6.519], [11.241, 5.428, 3.304], [0.265, 3.463, 11.768], [3.506, 5.371, 3.024], [4.079, 0.854, 11.77], [2.578, 2.371, 1.491]], "Te": [[9.579, 1.049, 11.068], [11.037, 10.178, 6.614], [10.323, 3.98, 13.294], [7.929, 9.601, 4.469], [11.441, 13.49, 4.1], [0.494, 12.399, 7.282], [5.343, 4.191, 13.597], [1.044, 12.375, 1.403], [8.025, 1.328, 1.613], [8.241, 13.484, 7.387]]}}, "structure_relaxed_by_dft": {"cubic_cell_side_angstrom": 13.69, "positions_angstrom": {"Ge": [[10.422, 8.404, 1.98], [8.107, 7.57, 1.411], [6.037, 0.32, 10.511], [1.23, 9.414, 6.198], [2.985, 10.9, 4.086], [12.099, 9.304, 12.178], [12.731, 2.071, 6.809], [12.41, 4.232, 10.109], [3.964, 8.99, 2.827], [4.121, 7.657, 12.879], [5.03, 1.564, 1.505], [2.307, 7.284, 3.497], [2.687, 4.427, 0.864], [7.707, 3.443, 11.613], [8.01, 4.867, 5.545], [12.839, 3.574, 0.04], [0.864, 0.472, 13.232], [6.441, 9.077, 2.442], [1.268, 3.0, 7.635], [6.849, 5.678, 9.095], [11.699, 13.407, 6.657], [9.554, 6.79, 5.909], [4.65, 9.913, 9.301], [4.2, 3.185, 11.495], [8.762, 13.352, 13.311], [9.811, 12.431, 9.499], [10.965, 12.04, 0.391], [6.298, 11.938, 7.175], [11.387, 7.649, 4.267], [1.562, 7.909, 9.618], [13.405, 10.021, 8.183]], "In": [[3.922, 13.226, 3.149], [6.248, 9.231, 6.779], [9.383, 3.68, 2.389], [5.341, 1.669, 7.24], [4.101, 11.72, 13.54], [2.317, 4.918, 10.741], [3.456, 6.282, 6.845], [9.882, 6.495, 12.07], [0.245, 0.396, 9.627], [13.576, 5.021, 2.088], [1.238, 10.689, 12.297], [9.858, 9.09, 8.797], [5.976, 5.051, 3.944], [0.198, 0.839, 3.101], [7.545, 10.164, 12.3], [11.574, 4.044, 5.543], [8.324, 12.885, 4.365], [2.839, 2.868, 4.116]], "S": [[1.854, 7.19, 11.945], [8.124, 10.663, 9.74], [13.29, 12.874, 11.634], [3.365, 10.238, 6.266], [8.869, 4.937, 10.208], [12.658, 1.456, 0.761], [5.059, 9.609, 11.57], [5.238, 7.243, 5.441], [1.377, 7.074, 5.63], [5.775, 13.047, 5.184], [9.216, 3.029, 4.889], [6.645, 12.659, 12.423], [0.785, 10.255, 4.145], [5.924, 3.346, 10.028], [2.348, 10.127, 9.62], [8.164, 7.576, 7.669], [4.871, 12.296, 8.96], [0.301, 3.389, 3.953], [11.583, 7.632, 0.123], [5.366, 2.552, 3.75], [10.228, 10.671, 12.289], [10.301, 10.63, 2.105], [11.219, 5.92, 7.158], [0.608, 4.921, 8.759], [2.296, 1.747, 9.159], [12.051, 2.103, 9.039], [7.519, 5.411, 1.883], [6.568, 10.782, 1.017], [3.688, 6.78, 9.23], [11.333, 7.827, 10.43], [2.13, 0.564, 4.814], [7.146, 4.044, 7.428], [3.11, 9.141, 0.753], [7.718, 7.569, 12.832], [0.519, 7.377, 2.213], [3.18, 3.78, 6.575], [11.255, 5.355, 3.281], [0.265, 3.338, 11.792], [3.447, 5.309, 3.076], [4.111, 0.965, 11.818], [2.607, 2.199, 1.519]], "Te": [[9.337, 1.049, 11.113], [11.155, 10.129, 6.602], [10.267, 3.915, 13.292], [7.983, 9.827, 4.449], [11.357, 13.368, 4.043], [0.456, 12.489, 7.299], [5.25, 4.295, 13.602], [0.622, 12.171, 1.402], [8.166, 1.067, 1.863], [8.446, 13.498, 7.366]]}}, "run_times": ["melt and quench on a learned NEP in LAMMPS, and an anneal on PET-MAD-S 1.6, 6 runs (100 atoms): 1,220 to 1,262 s each on 4 vCPUs (AMD EPYC).", "r²SCAN+rVV10 relaxation in VASP, 6 runs (100 atoms): 343 to 849 s each on 16 vCPUs (AMD EPYC).", "r²SCAN response to a field in VASP, 4 runs (100 atoms): 1,735 to 3,327 s each on 16 vCPUs (AMD EPYC, Intel Xeon).", "r²SCAN+rVV10 force constants in VASP, 4 runs (100 atoms): 420 to 1,093 s each on 16 vCPUs (AMD EPYC, Intel Xeon).", "r²SCAN+rVV10 elastic constants in VASP, 6 runs (100 atoms): 592 to 1,125 s each on 16 vCPUs (AMD EPYC, Intel Xeon).", "HSE06 levels in VASP, 4 runs (100 atoms): 164 to 282 s each on 16 vCPUs (AMD EPYC).", "r²SCAN optical spectrum in VASP, 4 runs (100 atoms): 304 to 603 s each on 16 vCPUs (AMD EPYC, Intel Xeon)."]}